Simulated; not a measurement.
{"formula": "SeO2", "space_group": "P4_2/mbc", "property": "spin–orbit splittings at the band edges", "method": {"name": "r²SCAN with spin–orbit coupling", "program": "dft", "known_error": "In our tests on 11 semiconductors with no atom heavier than tellurium, r²SCAN's split-off energies were typically 5% under the measured ones (in Carrier and Wei, arXiv:cond-mat/0403409), while its gaps are usually too narrow, and its spin splittings have had only one test against measurement (Sakano et al., arXiv:1205.3005)."}, "notes": ["The bands, and so the gap, were made self-consistent with spin–orbit coupling, with no atom moved.", "The crystal has an inversion, which with time reversal keeps every level twofold, so no band's spins are split.", "The remaining notes are on the crystal's structure and ground state.", "The gap in r²SCAN+rVV10 is typically 20 to 30% too narrow, by our tests."], "structure": {"cell": {"a": 8.283, "c": 5.065}, "sites": [["Se", "8h", 0.1352, 0.207, 0], ["O", "8g", 0.3622, 0.8622, 0.25], ["O", "8h", 0.0586, 0.8278, 0]], "relaxed_in": "r²SCAN+rVV10", "starting_structure": "a measured one from the Crystallography Open Database"}, "values": {"r²SCAN_gap_without_the_coupling_eV": 4.05, "r²SCAN_gap_with_the_coupling_eV": 4.04, "valence_top_at": "Z", "conduction_bottom_at": "M", "valence_spin_splitting_meV": 0, "valence_spin_splitting_coefficient_α_eV_Å": 0, "conduction_spin_splitting_meV": 0, "conduction_spin_splitting_coefficient_α_eV_Å": 0}, "ground_state": {"method": "r²SCAN+rVV10", "program": "dft", "energy_above_hull_meV_per_atom": 0, "magnetic_order": "none"}, "notes_on_the_results": {"notes": ["Without the coupling, neither edge is a threefold level that lies clear of the other bands, so no split-off energy is given."]}, "run_times": {"this_property": ["r²SCAN single point, 2 runs (24 atoms): 15 s (24 k-points) and 15 s (128 k-points) on 4 vCPUs.", "r²SCAN single point with band energies (24 atoms, 24 k-points, bands at 38 k-points): 11 s on 16 vCPUs (Intel Xeon).", "r²SCAN single point with band energies (24 atoms, 24 k-points, bands at 10 k-points): 10 s on 4 vCPUs (AMD EPYC).", "r²SCAN+SOC single point with band energies (24 atoms, 24 k-points, with a search for the band edges): 6.9 min on 16 vCPUs (Intel Xeon).", "Together these used 1.9 vCPU-hours."]}}